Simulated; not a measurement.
{"material": "CuS₂ on diamond(110)", "family": "contacts to diamond", "design": {"semiconductor": "diamond", "face": "(110)", "contact": "CuS2", "termination": null}, "name": "CuS₂ on diamond(110)", "semiconductor": "diamond", "semiconductor_face": "(110)", "contact": "CuS2", "contact_structure": "relaxed from COD 9000742", "contact_space_group": "Pa-3", "spin": "none, so any magnetic order is left out", "terminating_element": null, "segregated_element": null, "method": "Periodic cells of alternating semiconductor and contact, each with two interfaces and its own orientation of the contact, which takes the strain. The learned potential PET-MAD chose each cell's endings and arrangement. Our DFT code then relaxed all but the semiconductor's middle in r²SCAN (PAW, 480 eV). A barrier joins r²SCAN's Fermi level to the bulk's HSE06 band edges through the electrostatic potential in that middle, with spin–orbit coupling in the valence edge. It and the interface energy are means of the cell's two interfaces. The interface energy is against the bulk semiconductor and the strained contact, whose strain energy is the learned potential's, at the chemical potentials given, which are in the middle of any range that is left free, and against the pure element for any added atoms. That with no reservoir has each cell at the potentials that favour it least, of those that the two crystals allow. A relaxation has settled once its forces are under 0.12 eV/Å and the next step promises under 0.03 eV, or once they are under 0.35 eV/Å and two steps have gained under 0.03 eV.", "check_against_measurements": {"summary": "This method failed its comparison with measurements on such contacts. Against published hole barriers of 38 contacts on bare or terminated diamond, it was 0.62 eV off (root mean square), and 0.31 eV too high on average. The difference between two contacts or terminations was 0.66 eV off, which ties with the 0.67 eV of predicting none. Compounds and interface energies are unchecked. That comparison came before terminated faces were made to keep their order, and a rerun of most of those cases was no better. The calculated gap is 5.30 eV, against a measured 5.47 (as quoted by Baumann and Nemanich, Journal of Applied Physics 83, 2072, 1998). So these values are this method's, and aren't known to be a real contact's.", "properties": {}}, "notes": ["with one cell, the barrier is that of the arrangement found, and another search could give a different one", "every interface is clean and at 0 K; the search lets the outer 3 to 4 Å of each crystal mix, which for a reactive metal can take up most or all of the contact, as that may be only 11 Å thick", "the search is short and can miss the lowest arrangement, and the barriers have no image lowering or band bending", "the k-mesh is shifted to leave out the zone's centre, so states at a band's very edge aren't sampled; a negative barrier means that the Fermi level lies in the band, and its size is rough", "VASP supplied the band edges' small steps from the k-mesh to the true extrema, and the spin–orbit shift"], "electron_barrier_eV": 3.38, "hole_barrier_eV": 1.92, "hse06_band_gap_eV": 5.3, "interface_energy_J_per_m2": 4.04, "interface_energy_with_no_reservoir_J_per_m2": 4.06, "values_are": "means over the cells", "cells_without_a_result": 0, "barrier_standard_error_eV": 0.14, "barrier_standard_error_is": "from the 0.14 eV by which such a contact's cells usually scatter", "chemical_potentials_against_the_elements_eV": {"C": 0.0, "Cu": -0.28, "S": -0.14}, "cells": [{"contact_face": "(110)", "contact_strains_percent": [6.6, 6.6], "area_angstrom2": 53.8, "formula": "C156Cu16S31", "electron_barrier_eV": 3.38, "hole_barrier_eV": 1.92, "interface_energy_J_per_m2": 4.04, "rough_electron_barriers_at_the_semiconductors_upper_and_lower_faces_from_the_field_in_its_middle_eV": [3.43, 3.32], "k_mesh": [4, 4, 1], "largest_force_eV_per_angstrom": 0.265, "relaxation_settled": true, "thickest_mixed_layer_angstrom": 0.0, "contact_atoms": 47, "contact_atoms_over_3.6_angstrom_from_the_semiconductors": 33, "structure_from_the_learned_potential": {"lattice_angstrom": [[5.035, 3.561, 0.0], [-5.035, 7.121, 0.0], [-2.162, -1.829, 32.581]], "species": ["Cu", "Cu", "S", "S", "S", "Cu", "S", "S", "Cu", "S", "S", "C", "C", "C", "C", "C", "C", "C", "C", "C", "C", "C", "C", "C", "C", "C", "C", "C", "C", "C", "C", "C", "C", "C", "C", "C", "C", "C", "C", "C", "C", "C", "C", "C", "C", "C", "C", "C", "C", "C", "C", "C", "C", "C", "C", "C", "C", "C", "C", "C", "C", "C", "C", "C", "C", "C", "C", "C", "C", "C", "C", "C", "C", "C", "C", "C", "C", "C", "C", "C", "C", "C", "C", "C", "C", "C", "C", "C", "C", "C", "C", "C", "C", "C", "C", "C", "C", "C", "C", "C", "C", "C", "C", "C", "C", "C", "C", "C", "C", "C", "C", "C", "C", "C", "C", "C", "C", "C", "C", "C", "C", "C", "C", "C", "C", "C", "C", "C", "C", "C", "C", "C", "C", "C", "C", "C", "C", "C", "C", "C", "C", "C", "C", "C", "C", "C", "C", "C", "C", "C", "C", "C", "C", "C", "C", "C", "C", "C", "C", "C", "C", "C", "C", "C", "C", "C", "C", "S", "S", "Cu", "S", "S", "Cu", "S", "S", "Cu", "S", "Cu", "S", "S", "Cu", "Cu", "S", "S", "S", "S", "Cu", "Cu", "S", "S", "S", "S", "Cu", "Cu", "S", "S", "S", "S", "Cu", "Cu", "S", "S", "S"], "cartesian_positions_angstrom": [[-2.99, 6.624, -13.113], [-1.237, 2.831, -12.956], [2.587, 4.557, -12.361], [0.626, 5.206, -12.391], [-0.522, 8.539, -11.182], [0.178, 6.596, -10.249], [-1.424, 5.035, -9.995], [-3.057, 6.219, -9.694], [3.331, 2.4, -9.591], [0.664, 2.192, -9.511], [2.065, 5.745, -9.453], [-1.26, 4.298, -8.316], [0.127, 3.54, -8.252], [-0.027, 7.26, -8.234], [-2.578, 7.214, -8.22], [-1.3, 8.055, -8.199], [2.44, 7.054, -8.163], [1.397, 4.462, -8.149], [1.157, 0.94, -8.127], [2.596, 3.571, -8.068], [-0.033, 0.056, -8.071], [1.234, 7.933, -8.054], [3.798, 4.325, -7.974], [-1.265, 5.324, -7.03], [-0.013, 6.209, -7.011], [-2.532, 6.236, -6.972], [-3.775, 5.349, -6.936], [-1.241, 1.835, -6.924], [-0.002, 9.755, -6.924], [0.03, 2.702, -6.914], [1.27, 5.345, -6.91], [-1.275, 8.891, -6.911], [2.521, 6.224, -6.879], [2.522, 2.649, -6.878], [1.254, 1.801, -6.879], [-1.262, 4.457, -5.696], [-0.004, 7.107, -5.689], [-2.51, 7.114, -5.677], [-1.254, 7.997, -5.663], [-0.0, 3.58, -5.663], [1.258, 8.004, -5.66], [1.259, 4.454, -5.647], [2.518, 7.128, -5.654], [0.005, 10.672, -5.65], [-3.774, 8.001, -5.65], [2.522, 3.561, -5.639], [3.788, 4.449, -5.649], [-1.26, 5.346, -4.422], [0.0, 6.226, -4.415], [-2.518, 6.226, -4.414], [1.256, 8.899, -4.405], [0.001, 2.671, -4.404], [1.262, 5.347, -4.4], [0.001, 9.786, -4.4], [-1.254, 8.897, -4.401], [1.261, 1.78, -4.399], [-1.253, 1.785, -4.401], [2.522, 2.666, -4.392], [2.523, 6.234, -4.398], [-2.518, 7.121, -3.147], [1.259, 8.011, -3.147], [2.518, 3.561, -3.147], [-3.777, 8.011, -3.147], [0.0, 3.561, -3.147], [3.777, 4.451, -3.147], [0.0, 7.121, -3.147], [-1.259, 4.451, -3.147], [0.0, 0.0, -3.147], [-1.259, 8.011, -3.147], [-2.518, 3.561, -3.147], [1.259, 4.451, -3.147], [-1.259, 8.902, -1.888], [-2.518, 6.231, -1.888], [3.777, 5.341, -1.888], [2.518, 2.67, -1.888], [1.259, 5.341, -1.888], [0.0, 2.67, -1.888], [-3.777, 5.341, -1.888], [0.0, 6.231, -1.888], [1.259, 1.78, -1.888], [0.0, 9.792, -1.888], [-1.259, 5.341, -1.888], [2.518, 6.231, -1.888], [0.0, 0.0, -0.629], [-1.259, 8.011, -0.629], [0.0, 3.561, -0.629], [3.777, 4.451, -0.629], [-2.518, 3.561, -0.629], [1.259, 4.451, -0.629], [-2.518, 7.121, -0.629], [1.259, 8.011, -0.629], [2.518, 3.561, -0.629], [1.259, 0.89, -0.629], [0.0, 7.121, -0.629], [-1.259, 4.451, -0.629], [1.259, 1.78, 0.629], [0.0, 9.792, 0.629], [1.259, 5.341, 0.629], [0.0, 2.67, 0.629], [-1.259, 5.341, 0.629], [2.518, 6.231, 0.629], [-1.259, 8.902, 0.629], [-2.518, 6.231, 0.629], [-1.259, 1.78, 0.629], [2.518, 2.67, 0.629], [-3.777, 5.341, 0.629], [0.0, 6.231, 0.629], [2.518, 3.561, 1.888], [1.259, 0.89, 1.888], [-2.518, 3.561, 1.888], [1.259, 4.451, 1.888], [0.0, 7.121, 1.888], [-1.259, 4.451, 1.888], [0.0, 0.0, 1.888], [-1.259, 8.011, 1.888], [0.0, 3.561, 1.888], [3.777, 4.451, 1.888], [-2.518, 7.121, 1.888], [1.259, 8.011, 1.888], [-1.259, 1.78, 3.147], [2.518, 2.67, 3.147], [-1.259, 5.341, 3.147], [2.518, 6.231, 3.147], [-3.777, 5.341, 3.147], [0.0, 6.231, 3.147], [1.259, 1.78, 3.147], [0.0, 9.792, 3.147], [1.259, 5.341, 3.147], [0.0, 2.67, 3.147], [-1.259, 8.902, 3.147], [-2.518, 6.231, 3.147], [-5.036, 7.114, 4.39], [2.517, 3.558, 4.392], [1.257, 4.457, 4.399], [3.782, 4.452, 4.392], [-3.78, 8.001, 4.401], [-2.518, 3.574, 4.399], [-1.262, 7.998, 4.409], [0.003, 3.577, 4.402], [-2.516, 7.113, 4.419], [-0.011, 7.111, 4.423], [1.256, 8.011, 4.414], [-1.261, 4.461, 4.434], [1.241, 1.792, 5.631], [2.515, 6.238, 5.629], [-1.267, 8.892, 5.651], [1.271, 5.35, 5.652], [2.519, 2.632, 5.645], [-0.01, 9.765, 5.653], [0.026, 2.699, 5.65], [-1.248, 1.834, 5.656], [-3.779, 5.352, 5.681], [-0.007, 6.214, 5.744], [-2.535, 6.235, 5.757], [-1.263, 5.327, 5.768], [3.771, 4.34, 6.716], [2.583, 3.589, 6.786], [4.979, 3.59, 6.826], [-2.576, 7.261, 6.905], [1.392, 4.455, 6.885], [2.468, 7.038, 6.915], [1.235, 7.998, 6.914], [1.164, 0.912, 6.917], [-0.04, 7.186, 6.947], [-1.301, 8.008, 6.961], [0.123, 3.525, 6.971], [-1.243, 4.292, 7.068], [2.097, 5.71, 8.194], [0.66, 2.21, 8.221], [-1.06, 9.553, 8.317], [1.222, 8.938, 8.479], [-1.315, 4.94, 8.779], [0.141, 6.626, 8.906], [3.603, 3.783, 10.163], [-1.764, 8.894, 10.491], [0.662, 1.001, 10.92], [0.389, 6.335, 11.171], [-1.53, 5.272, 11.399], [-3.545, 6.162, 11.661], [-1.51, 3.294, 12.396], [-0.377, 8.269, 12.334], [1.915, 4.938, 12.432], [0.477, 2.708, 12.371], [-2.657, 6.926, 13.361], [3.643, 3.406, 13.442], [0.666, 7.612, 14.376], [-1.826, 4.731, 14.437], [0.735, 1.28, 14.366], [0.681, 5.545, 14.419], [2.731, 2.723, 15.12], [-0.983, 2.635, 15.476], [-4.045, 6.917, 16.384], [2.005, 4.776, 16.302], [-0.547, 8.4, 16.276], [-2.123, 6.171, 16.401], [-0.032, 3.307, 17.133], [1.221, 6.868, 17.454], [3.285, 4.028, 18.243], [0.688, 1.234, 18.357], [-1.837, 4.791, 18.312], [-1.8, 9.07, 18.208], [0.171, 6.182, 19.12], [-3.565, 6.32, 19.556]]}, "structure_relaxed_in_r2scan": {"lattice_angstrom": [[5.035, 3.561, 0.0], [-5.035, 7.121, 0.0], [-2.131, -2.078, 32.712]], "species": ["Cu", "Cu", "S", "S", "S", "Cu", "S", "S", "Cu", "S", "S", "C", "C", "C", "C", "C", "C", "C", "C", "C", "C", "C", "C", "C", "C", "C", "C", "C", "C", "C", "C", "C", "C", "C", "C", "C", "C", "C", "C", "C", "C", "C", "C", "C", "C", "C", "C", "C", "C", "C", "C", "C", "C", "C", "C", "C", "C", "C", "C", "C", "C", "C", "C", "C", "C", "C", "C", "C", "C", "C", "C", "C", "C", "C", "C", "C", "C", "C", "C", "C", "C", "C", "C", "C", "C", "C", "C", "C", "C", "C", "C", "C", "C", "C", "C", "C", "C", "C", "C", "C", "C", "C", "C", "C", "C", "C", "C", "C", "C", "C", "C", "C", "C", "C", "C", "C", "C", "C", "C", "C", "C", "C", "C", "C", "C", "C", "C", "C", "C", "C", "C", "C", "C", "C", "C", "C", "C", "C", "C", "C", "C", "C", "C", "C", "C", "C", "C", "C", "C", "C", "C", "C", "C", "C", "C", "C", "C", "C", "C", "C", "C", "C", "C", "C", "C", "C", "C", "S", "S", "Cu", "S", "S", "Cu", "S", "S", "Cu", "S", "Cu", "S", "S", "Cu", "Cu", "S", "S", "S", "S", "Cu", "Cu", "S", "S", "S", "S", "Cu", "Cu", "S", "S", "S", "S", "Cu", "Cu", "S", "S", "S"], "cartesian_positions_angstrom": [[-2.998, 6.884, -13.448], [-1.258, 3.081, -13.062], [2.522, 4.848, -12.46], [0.583, 5.523, -12.471], [-0.886, 8.461, -11.158], [0.092, 6.531, -10.267], [-1.429, 4.896, -10.058], [-3.598, 5.956, -9.406], [2.952, 2.324, -9.645], [0.638, 2.182, -9.503], [2.015, 5.751, -9.487], [-1.259, 4.294, -8.356], [0.115, 3.538, -8.232], [-0.041, 7.244, -8.292], [-2.631, 7.184, -8.171], [-1.323, 8.022, -8.247], [2.452, 7.065, -8.183], [1.379, 4.458, -8.158], [1.169, 0.944, -8.073], [2.589, 3.558, -8.096], [0.03, 0.006, -8.074], [1.253, 8.07, -8.163], [3.806, 4.325, -8.121], [-1.252, 5.335, -7.032], [-0.002, 6.242, -7.028], [-2.536, 6.23, -6.941], [-3.775, 5.34, -6.885], [-1.239, 1.797, -6.956], [-0.0, 9.76, -6.896], [0.024, 2.689, -6.915], [1.263, 5.347, -6.927], [-1.281, 8.882, -6.926], [2.512, 6.225, -6.914], [2.526, 2.652, -6.888], [1.256, 1.808, -6.862], [-1.261, 4.46, -5.702], [-0.006, 7.113, -5.693], [-2.513, 7.113, -5.664], [-1.259, 7.998, -5.669], [-0.005, 3.58, -5.675], [1.259, 7.999, -5.664], [1.254, 4.458, -5.662], [2.522, 7.12, -5.668], [-0.003, 10.671, -5.645], [-3.78, 8.004, -5.641], [2.522, 3.568, -5.653], [3.785, 4.452, -5.665], [-1.26, 5.345, -4.422], [-0.001, 6.228, -4.421], [-2.518, 6.229, -4.407], [1.259, 8.894, -4.404], [-0.005, 2.679, -4.409], [1.257, 5.343, -4.408], [-0.001, 9.787, -4.398], [-1.257, 8.898, -4.404], [1.257, 1.782, -4.397], [-1.256, 1.781, -4.409], [2.52, 2.673, -4.399], [2.522, 6.232, -4.405], [-2.518, 7.121, -3.147], [1.259, 8.011, -3.147], [2.518, 3.561, -3.147], [-3.777, 8.011, -3.147], [0.0, 3.561, -3.147], [3.777, 4.451, -3.147], [0.0, 7.121, -3.147], [-1.259, 4.451, -3.147], [0.0, 0.0, -3.147], [-1.259, 8.011, -3.147], [-2.518, 3.561, -3.147], [1.259, 4.451, -3.147], [-1.259, 8.902, -1.888], [-2.518, 6.231, -1.888], [3.777, 5.341, -1.888], [2.518, 2.67, -1.888], [1.259, 5.341, -1.888], [0.0, 2.67, -1.888], [-3.777, 5.341, -1.888], [0.0, 6.231, -1.888], [1.259, 1.78, -1.888], [0.0, 9.792, -1.888], [-1.259, 5.341, -1.888], [2.518, 6.231, -1.888], [0.0, 0.0, -0.629], [-1.259, 8.011, -0.629], [0.0, 3.561, -0.629], [3.777, 4.451, -0.629], [-2.518, 3.561, -0.629], [1.259, 4.451, -0.629], [-2.518, 7.121, -0.629], [1.259, 8.011, -0.629], [2.518, 3.561, -0.629], [1.259, 0.89, -0.629], [0.0, 7.121, -0.629], [-1.259, 4.451, -0.629], [1.259, 1.78, 0.629], [0.0, 9.792, 0.629], [1.259, 5.341, 0.629], [0.0, 2.67, 0.629], [-1.259, 5.341, 0.629], [2.518, 6.231, 0.629], [-1.259, 8.902, 0.629], [-2.518, 6.231, 0.629], [-1.259, 1.78, 0.629], [2.518, 2.67, 0.629], [-3.777, 5.341, 0.629], [0.0, 6.231, 0.629], [2.518, 3.561, 1.888], [1.259, 0.89, 1.888], [-2.518, 3.561, 1.888], [1.259, 4.451, 1.888], [0.0, 7.121, 1.888], [-1.259, 4.451, 1.888], [0.0, 0.0, 1.888], [-1.259, 8.011, 1.888], [0.0, 3.561, 1.888], [3.777, 4.451, 1.888], [-2.518, 7.121, 1.888], [1.259, 8.011, 1.888], [-1.259, 1.78, 3.147], [2.518, 2.67, 3.147], [-1.259, 5.341, 3.147], [2.518, 6.231, 3.147], [-3.777, 5.341, 3.147], [0.0, 6.231, 3.147], [1.259, 1.78, 3.147], [0.0, 9.792, 3.147], [1.259, 5.341, 3.147], [0.0, 2.67, 3.147], [-1.259, 8.902, 3.147], [-2.518, 6.231, 3.147], [-5.034, 7.119, 4.389], [2.519, 3.563, 4.39], [1.259, 4.455, 4.397], [3.783, 4.456, 4.396], [-3.775, 8.001, 4.4], [-2.522, 3.569, 4.402], [-1.259, 7.996, 4.409], [0.0, 3.579, 4.405], [-2.512, 7.111, 4.417], [-0.007, 7.11, 4.423], [1.259, 8.012, 4.416], [-1.267, 4.457, 4.434], [1.249, 1.792, 5.628], [2.509, 6.239, 5.638], [-1.265, 8.897, 5.645], [1.27, 5.34, 5.655], [2.524, 2.64, 5.634], [-0.0, 9.768, 5.651], [0.027, 2.698, 5.651], [-1.249, 1.837, 5.667], [-3.773, 5.351, 5.684], [-0.01, 6.207, 5.733], [-2.53, 6.236, 5.752], [-1.264, 5.319, 5.76], [3.782, 4.36, 6.752], [2.595, 3.563, 6.814], [4.997, 3.611, 6.79], [-2.558, 7.278, 6.899], [1.389, 4.452, 6.897], [2.456, 7.055, 6.922], [1.221, 8.004, 6.918], [1.175, 0.917, 6.912], [-0.04, 7.172, 6.925], [-1.296, 8.009, 6.938], [0.111, 3.534, 6.97], [-1.253, 4.306, 7.07], [2.081, 5.712, 8.194], [0.603, 2.202, 8.234], [-1.139, 9.579, 8.264], [1.069, 8.938, 8.516], [-1.318, 5.015, 8.756], [0.118, 6.677, 8.905], [3.532, 3.734, 10.234], [-1.918, 8.855, 10.571], [0.778, 1.081, 10.938], [0.317, 6.348, 11.17], [-1.597, 5.274, 11.43], [-3.628, 6.157, 11.682], [-1.616, 3.284, 12.434], [-0.57, 8.242, 12.39], [1.825, 4.912, 12.411], [0.387, 2.718, 12.453], [-2.782, 6.868, 13.421], [3.547, 3.369, 13.469], [0.524, 7.607, 14.37], [-1.829, 4.749, 14.43], [0.656, 1.284, 14.42], [0.602, 5.544, 14.403], [2.651, 2.684, 15.141], [-1.072, 2.664, 15.516], [-4.105, 6.898, 16.404], [1.875, 4.766, 16.331], [-0.631, 8.394, 16.29], [-2.2, 6.109, 16.416], [-0.117, 3.309, 17.17], [1.087, 6.792, 17.42], [3.251, 4.054, 18.209], [0.644, 1.252, 18.388], [-1.818, 4.872, 18.391], [-1.878, 9.083, 18.199], [0.127, 6.164, 19.152], [-3.544, 6.308, 19.534]]}}], "run_times": ["structure search with the learned potential PET-MAD (203 atoms): 823 s on 16 vCPUs (Intel Xeon).", "r²SCAN relaxation in our DFT code (203 atoms): 276 s on 16 vCPUs (AMD EPYC).", "r²SCAN single point in our DFT code (203 atoms): 727 s on 16 vCPUs (Intel Xeon)."]}